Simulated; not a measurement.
{"reaction": "SnF4(SMe2) → SnF4 + Me2S", "what": "Loss of SMe2 from (dimethyl sulfide)tetrafluorotin as a neutral molecule, in the gas", "ligands": {"SMe2": "dimethyl sulfide"}, "about": "Each species is calculated as one uncharged molecule in vacuum, in its lowest form found, whatever its form in a real solid, liquid or vapour. Molecules are chosen to fill series, and some have never been made.", "series": ["Loss of SMe2 from MF4(SMe2) as a neutral molecule, in the gas", "Loss of L from SnF4L as a neutral molecule, in the gas"], "method": {"program": "The DFT code, in Gaussian basis sets, with all electrons and scalar relativity (X2C).", "structures": "Shapes, conformers and spins were searched with the learned potential OrbMol-v2. The lowest few of each spin were then relaxed in PBE0-D3(BJ), which also gave the harmonic vibrations. That used x2c-TZVPPall on C and H, and the energies' basis on other atoms.", "energies": "Single points on those structures, each with a search for lower electronic states, in x2c-TZVPPall (quadruple zeta from K on) with added diffuse functions, and with no counterpoise correction. Open shells are unrestricted, and so is a singlet where that lowers it. Each species has the spin that is lowest in ωB97M-V, which is the main method. ωB97M(2) is a double hybrid.", "CCSD(T)": "On restricted Hartree–Fock orbitals, in x2c-TZVPPall, plus MP2's change on going to x2c-QZVPPall with added diffuse functions. Hf to Hg instead have cc-pwCVTZ-PP and cc-pwCVQZ-PP, with core potentials. The valence is correlated, with any shells just under it, and the rest is frozen. It isn't extrapolated to a complete basis.", "thermal_terms": "An ideal gas at 1 bar, of rigid rotors with PBE0-D3(BJ)'s unscaled harmonic vibrations. The entropy of modes under about 100 cm⁻¹ is damped by Grimme's formula. Only one conformer counts, so entropies and free energies of floppy molecules are rough. All the methods share these terms, and the spin–orbit shift.", "charges_and_bond_orders": "Intrinsic charges and spin populations come from the DFT code's own form of intrinsic atomic orbitals, and bond orders are Wiberg–Mayer indices in similar orbitals.", "spin_orbit_coupling": "Its shift is that of self-consistent two-component PBE0, in a triple-zeta basis with spin–orbit core potentials on heavy atoms. A light degenerate radical has its first-order lowering instead, and a free F, Cl or Br atom has its hydride's shift plus that lowering (an atom's from the DFT code's built-in PBE atom)."}, "check_against_measurements": "This reaction counts as unchecked, as the check had too few cases like it. On 25 measured binding enthalpies of neutral ligands (mostly CO on transition metals, and amines and ethers on group 13), ωB97M-V is off by a mean of 13 kJ/mol (12%), and misses the marks that were set beforehand.", "check_of_the_search": "Of 139 random reactions that were searched again, with 2.5 times the effort and other random starts, 0 of 263 species and 2 of 32 saddles came out over 4 kJ/mol lower. The largest fall in a barrier was 41 kJ/mol (13%). The reaction enthalpies moved by a mean of 0.1 kJ/mol (0.04%). That leaves out 1 whose repeat hadn't ended.", "products_less_reactants": {"enthalpy_at_298_K_kJ_per_mol": {"ωB97M-V": 94.0, "PBE0-D3(BJ)": 97.1, "r²SCAN-D4": 104.5, "ωB97M(2)": 92.6, "CCSD(T)": 89.8}, "agreement": "The 5 values agree on its sign. They span 15 kJ/mol, or 16% of ωB97M-V's.", "its_parts_kJ_per_mol": {"ωB97M-V electronic energy": 100.3, "spin–orbit shift": 0.0, "PBE0-D3(BJ) zero-point energy": -5.7, "heating to 298 K": -0.6}, "PBE0-D3(BJ)_entropy_at_298_K_J_per_mol_K": 150, "ωB97M-V_Gibbs_energy_at_1_bar_kJ_per_mol": {"298 K": 49, "500 K": 17, "700 K": -14}, "D3(BJ)_dispersion's_part_of_PBE0's_value_kJ_per_mol": 14.2}, "the_broken_bond_in_PBE0-D3(BJ)": {"ligand": "SMe2", "distances_Å": {"Sn–S": 2.619}, "bond_order": 0.47, "relaxed_force_constant_N_per_m": 79, "ligand's_intrinsic_charge_e": 0.36, "ligand's_Bader_charge_e": 0.25, "electronic_energy_to_part_the_unrelaxed_fragments_kJ_per_mol": 150, "their_relaxation_afterwards_kJ_per_mol": {"the rest": -44, "the ligand": -3}}, "ceilings_on_the_rate": {"method": "A rough ceiling, as no path was searched: the equilibrium constant, times the rate at which the two products would rejoin if every collision of hard spheres 5 Å across did so, and at most kT/h. A barrier to rejoining, a change of spin or the need to line up makes the real rate lower, perhaps by powers of ten. It's the forward rate alone, in the high-pressure limit, so a small molecule at a reactor's pressure can be far slower, and a surface far faster. The rates aren't checked against measurements, and an error of 10 kJ/mol changes one 8-fold at 300 °C. The methods share their entropies, whose error can be tenfold too, and isn't in the spread.", "200 °C": {"log10_of_the_rate_per_s": {"ωB97M-V": 7.4, "PBE0-D3(BJ)": 7.0, "r²SCAN-D4": 6.2, "ωB97M(2)": 7.5, "CCSD(T)": 7.8}, "spread_across_methods_in_powers_of_ten": 1.6, "in_ωB97M-V": {"set_by": "the products' parting", "ΔH_kJ_per_mol": 91, "log10_of_the_prefactor_of_exp(−ΔH/RT)_per_s": 17.4}}, "300 °C": {"log10_of_the_rate_per_s": {"ωB97M-V": 9.2, "PBE0-D3(BJ)": 8.9, "r²SCAN-D4": 8.2, "ωB97M(2)": 9.3, "CCSD(T)": 9.5}, "spread_across_methods_in_powers_of_ten": 1.3, "in_ωB97M-V": {"set_by": "the products' parting", "ΔH_kJ_per_mol": 90, "log10_of_the_prefactor_of_exp(−ΔH/RT)_per_s": 17.3}}, "400 °C": {"log10_of_the_rate_per_s": {"ωB97M-V": 10.4, "PBE0-D3(BJ)": 10.2, "r²SCAN-D4": 9.6, "ωB97M(2)": 10.5, "CCSD(T)": 10.7}, "spread_across_methods_in_powers_of_ten": 1.1, "in_ωB97M-V": {"set_by": "the products' parting", "ΔH_kJ_per_mol": 88, "log10_of_the_prefactor_of_exp(−ΔH/RT)_per_s": 17.2}}}, "species": [{"species": "SnF4(SMe2)", "name": "(dimethyl sulfide)tetrafluorotin", "formula": "C2H6F4SSn", "spin": "singlet", "starts_relaxed": {"by the learned potential": 40, "by DFT, until clearly higher": 2}, "in_PBE0-D3(BJ)": {"bonds_to_the_centre": [{"ligand": "F", "count": 3, "distances_Å": {"Sn–F": 1.914}, "bond_order": 0.57, "relaxed_force_constant_N_per_m": 353, "ligand's_intrinsic_charge_e": -0.6}, {"ligand": "F", "count": 1, "distances_Å": {"Sn–F": 1.894}, "bond_order": 0.62, "relaxed_force_constant_N_per_m": 404, "ligand's_intrinsic_charge_e": -0.58}, {"ligand": "SMe2", "count": 1, "distances_Å": {"Sn–S": 2.619}, "bond_order": 0.47, "relaxed_force_constant_N_per_m": 79, "ligand's_intrinsic_charge_e": 0.36}], "angles_degrees": {"F–Sn–F": [97, 99, 115, 125], "F–Sn–S": [81, 85, 176]}, "centre's_charge_e": {"intrinsic": 2.04, "Bader": 2.64}, "dipole_moment_D": 7.08, "highest_filled_level_eV": -8.72, "orbital_gap_eV": 6.5, "zero_point_energy_kJ_per_mol": 225.7, "entropy_at_298_K_J_per_mol_K": 458, "strongest_harmonic_infrared_bands_[cm⁻¹,km/mol]": [[211, 41], [224, 110], [623, 91], [636, 100], [649, 107]], "atoms_Å": "Sn 0.000 0.000 0.000; F -0.395 1.236 1.407; F -1.643 -0.941 0.050; F -0.136 0.717 -1.773; F 1.150 -1.521 0.171; C 3.076 0.635 -1.407; S 2.304 1.243 0.097; C 1.810 2.899 -0.395; H 2.395 0.747 -2.249; H 3.295 -0.418 -1.240; H 4.001 1.184 -1.575; H 1.214 2.856 -1.305; H 1.214 3.301 0.422; H 2.702 3.506 -0.538"}}, {"species": "SnF4", "name": "tin tetrafluoride", "formula": "F4Sn", "spin": "singlet", "starts_relaxed": {"by the learned potential": 16, "by DFT, until clearly higher": 3}, "in_PBE0-D3(BJ)": {"bonds_to_the_centre": [{"ligand": "F", "count": 4, "distances_Å": {"Sn–F": 1.878}, "bond_order": 0.66, "relaxed_force_constant_N_per_m": 445, "ligand's_intrinsic_charge_e": -0.56}], "angles_degrees": {"F–Sn–F": [109, 110]}, "centre's_charge_e": {"intrinsic": 2.25, "Bader": 2.73}, "dipole_moment_D": 0.01, "highest_filled_level_eV": -12.44, "orbital_gap_eV": 8.8, "zero_point_energy_kJ_per_mol": 21.2, "entropy_at_298_K_J_per_mol_K": 325, "strongest_harmonic_infrared_bands_[cm⁻¹,km/mol]": [[183, 129], [686, 277]], "atoms_Å": "Sn 0.000 0.000 0.000; F -1.340 -0.125 -1.311; F -0.674 0.909 1.499; F 1.472 0.939 -0.695; F 0.541 -1.726 0.506"}}, {"species": "Me2S", "name": "dimethyl sulfide", "formula": "C2H6S", "smiles": "CSC", "spin": "singlet"}], "run_times": ["search over shapes, conformers and spins, with the learned potential OrbMol-v2, 3 runs (5 to 14 atoms): 14 to 149 s each on 4 vCPUs (AMD EPYC).", "PBE0-D3(BJ) relaxations and vibrations, in the DFT code (14 atoms): 178 s on 8 vCPUs (AMD EPYC).", "single points in four functionals, with PBE0's charges and bond orders, in the DFT code (14 atoms): 93 s on 8 vCPUs (AMD EPYC).", "PBE0-D3(BJ) relaxations and vibrations, in the DFT code, 2 runs (5 to 9 atoms): 12 to 173 s each on 4 vCPUs (AMD EPYC).", "single points in four functionals, with PBE0's charges and bond orders, in the DFT code, 2 runs (5 to 9 atoms): 29 to 57 s each on 4 vCPUs (AMD EPYC).", "PBE0 single points without and with spin–orbit coupling, in the DFT code, 3 runs (5 to 14 atoms): 4 to 13 s each on 4 vCPUs (AMD EPYC).", "CCSD(T) in a triple-zeta basis, and MP2 in a quadruple-zeta one, in the DFT code (14 atoms): 278 s on 16 vCPUs (AMD EPYC).", "CCSD(T) in a triple-zeta basis, and MP2 in a quadruple-zeta one, in the DFT code, 2 runs (5 to 9 atoms): 10 to 23 s each on 8 vCPUs (AMD EPYC).", "PBE0-D3(BJ) single points of the two unrelaxed fragments, in the DFT code (5 atoms): 11 s on 4 vCPUs (AMD EPYC)."]}